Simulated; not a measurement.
{"formula": "MgZrN2", "space_group": "R-3m", "property": "point defect", "of": {"defect": "Zr on Mg's site"}, "method": {"name": "DD-RSH-CAM supercell at one k-point, with the atoms held where r²SCAN left them after a search in PBEsol, and corrected for its size", "program": "VASP 6.6.1, with our DFT code for the band gap and the permittivities, and pydefect 0.10.1 for the correction"}, "notes": ["Charges from +2 to −2 were calculated, in a supercell of 60 atoms whose images lie 9.6 Å apart. There, at one mean-value k-point, away from Γ, VASP relaxed 20 defect structures with PBEsol, and then, with r²SCAN, the best at each charge that the defect held. A relaxation stops, often at its first step in the second functional, once it is predicted to gain under 4 meV more in the first or 8 meV in the second, and that gain is counted. One that runs out of steps may have up to 50 meV left. The size correction (after Kumagai and Oba) uses a static permittivity of 24 to 62 by axis.", "Where Zr has a partly filled d or f shell, its levels are less sure, since its structures and spins come from semilocal functionals, and a hybrid too can misplace such a shell.", "Each charge's spin was chosen at a k-point that splits degenerate levels, and in PBEsol unless another came close there, so a higher one may be the true one. Only the nearest neighbours are listed, so longer bonds may be left out.", "A shallow level's depth isn't the hybrid's own, since the model takes its mass and permittivity from the study in r²SCAN.", "The remaining notes are on the crystal's structure and ground state.", "The gap in r²SCAN is typically 20 to 30% too narrow, by our tests."], "caution": "The crystal's structure or ground state is in some doubt; see the notes after the results.", "structure": {"cell": {"a": 3.214, "c": 15.383}, "sites": [["Mg", "3a", 0, 0, 0], ["Zr", "3b", 0, 0, 0.5], ["N", "6c", 0, 0, 0.2461]], "relaxed_in": "r²SCAN", "starting_structure": "a calculated one from the Alexandria database"}, "values": {"host_band_gap_eV": 2.23, "stable_charges": [2, 1, 0], "transition_levels": [{"charges": "+2/+1", "above_valence_band_eV": 2.22, "below_conduction_band_eV": 0.01, "kind": "shallow donor"}, {"charges": "+1/0", "above_valence_band_eV": 2.23, "below_conduction_band_eV": 0.0, "kind": "shallow donor"}]}, "ground_state": {"method": "r²SCAN", "program": "our DFT code", "energy_above_hull_meV_per_atom": 11, "magnetic_order": "none"}, "notes_on_the_results": {"notes": ["VASP then ran DD-RSH-CAM on two of the defect's structures and on the perfect cell, with the atoms held. Those are the states that were stable in r²SCAN or might become so, with any other spin that lay lowest in PBEsol but that neither of the two could hold, and the hybrid hasn't tested any other charge. The valence-band top is the perfect cell's highest level, moved by r²SCAN's step from its k-point to the true top, and the gap of 2.2 eV is DD-RSH-CAM's by our DFT code. DD-RSH-CAM's share of exact exchange falls from 100% at short range to 13% at long range, which is the inverse of the crystal's electronic permittivity, and is half way between at 0.3 Å. Where a band edge is made of d levels whose shell isn't full, DD-RSH-CAM's gap can be far too wide: by 1 to 3 eV in the monoxides from MnO to NiO (Liu et al., 2020, J. Phys.: Condens. Matter 32, 015502). In our tests it is 0.7 eV too wide in TiO₂, whose shell is empty, and in LiCoO₂, whose cobalt has no moment, it is 6.5 eV where HSE06 gives 4.2.", "As the Fermi level rises through the gap, the defect's charge goes from +2 to +1, then 0. (+2/+1) is shallow: no deeper state of its electron was found, and a hydrogen-like model with a calculated band mass of 0.38 free-electron masses binds it by roughly 0.01 eV. (+1/0) is shallow: no deeper state of its electron was found, and a hydrogen-like model with a calculated band mass of 0.38 free-electron masses binds it by under 0.01 eV. No negative state was found to be stable in the gap.", "Counting from the valence-band top, the study from r²SCAN's energies, in HSE06's gap of 2.0 eV, has (+2/+1) shallow, about 0.01 eV from the conduction-band bottom by a hydrogen-like model; (+1/0) shallow, under 0.01 eV from the conduction-band bottom by a hydrogen-like model.", "At a charge of +2, it has 6 N at 2.24 Å, where Mg had 6 N at 2.29 Å.", "The remaining notes are on the crystal's structure and ground state.", "The crystal lies 11 meV per atom above another structure of this formula, one from the Materials Project in space group I4_1/amd."], "on_the_method": {"known_error": "This sort of defect wasn't checked systematically, but donors' levels deeper than 0.1 eV were 0.4 eV from measured ones on average, and anion vacancies' 0.2 eV."}}, "run_times": {"this_property": ["Our DFT code, r²SCAN DFPT permittivity and Born charges with their ground state (4 atoms, 338 k-points, further k-points of its own for the field's response): 17 s on 4 vCPUs (AMD EPYC).", "Our DFT code, RPA@r²SCAN dielectric matrix at one q-point with its ground state (4 atoms, 16 k-points, 412 empty bands, 150 eV screening cutoff): 3 s on 4 vCPUs (Intel Xeon).", "Our DFT code, DD-RSH-CAM single point (4 atoms, 432 k-points): 12 s on 16 vCPUs (AMD EPYC).", "Our DFT code, DD-RSH-CAM's screened stand-in single point with band energies (4 atoms, 432 k-points, bands at 2 k-points): 28 s on 16 vCPUs (AMD EPYC).", "Our DFT code, r²SCAN single point (4 atoms, 196 k-points): 5 s on 4 vCPUs (AMD EPYC).", "Our DFT code, HSE06 single point with band energies (4 atoms, 432 k-points, bands at 2 k-points): 21 s on 16 vCPUs (AMD EPYC).", "Our DFT code, r²SCAN single point with band energies (4 atoms, 500 k-points, bands at 4 k-points): 5 s on 4 vCPUs (AMD EPYC).", "Our DFT code, r²SCAN DFPT Γ-point phonons, permittivity and Born charges with their ground state (4 atoms, 338 k-points, further k-points of its own for the field's response): 26 s on 4 vCPUs (AMD EPYC).", "pydefect, finite-size charge corrections, 22 runs: 2 to 3 s each on 4 vCPUs, summing to 45 s.", "Its runs, timed or not, include those on the perfect crystal, and the semilocal search for the defect's structures."]}}